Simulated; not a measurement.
{"formula": "Pt2AuZn7", "space_group": "P3m1", "property": "Bader charges", "method": {"name": "r²SCAN, with Bader's analysis of the density", "program": "our DFT code", "known_error": "In our tests on over 100 crystals, our DFT code's and VASP's mean charges of an element differed by 0.01 e in the median, and by about 0.3 e at most, in perchlorates, where our DFT code's match a calculation with all the electrons."}, "notes": ["Sites are numbered by element in the order of the structure's list, and are given only where an element's atoms differ by 0.05 e or more.", "A Bader charge is not an oxidation state: in a salt it's usually smaller, and in an alloy it also counts how the atoms share the space.", "Our own script averages the atoms' charges, and gives any maximum of the density on a bond between two like atoms of a non-metal or metalloid to those atoms.", "Electrons between the atoms, as in an electride, count as an atom's unless the density has a maximum there.", "The values leave out spin–orbit coupling."], "values": {"mean_charges_e": {"Pt": -1.17, "Au": -0.94, "Zn": 0.47}, "charges_of_unlike_sites_e": {"Pt1": -1.14, "Pt2": -1.2, "Zn1": 0.47, "Zn2": 0.38, "Zn3": 0.47, "Zn4": 0.54, "Zn5": 0.41, "Zn6": 0.46, "Zn7": 0.54}, "mean_basin_volumes_Å3": {"Pt": 23.1, "Au": 22.7, "Zn": 13.4}}, "structure": {"cell": {"a": 4.277, "c": 10.272}, "sites": [["Pt", "1a", 0, 0, 0], ["Pt", "1b", "1/3", "2/3", 0.344], ["Au", "1c", "2/3", "1/3", 0.6653], ["Zn", "1a", 0, 0, 0.2411], ["Zn", "1a", 0, 0, 0.4923], ["Zn", "1a", 0, 0, 0.7578], ["Zn", "1b", "1/3", "2/3", 0.0866], ["Zn", "1b", "1/3", "2/3", 0.5971], ["Zn", "1c", "2/3", "1/3", 0.3777], ["Zn", "1c", "2/3", "1/3", 0.9276]], "relaxed_in": "r²SCAN", "starting_structure": "a calculated one from the Alexandria database"}, "ground_state": {"method": "r²SCAN", "program": "our DFT code", "energy_above_hull_meV_per_atom": 89, "magnetic_order": "none"}, "run_times": {"this_property": ["Our DFT code, r²SCAN single point with Bader charges (10 atoms, 576 k-points): 66 s on 4 vCPUs (Intel Xeon)."]}}